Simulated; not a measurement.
{"formula": "K2LiAlH6", "space_group": "R-3m", "property": "electric field gradients and quadrupole couplings", "method": {"name": "r²SCAN", "program": "dft", "known_error": "In our tests on 74 crystals, 83 quadrupole couplings of various elements lay typically 10% from the measured ones, and within 25% four times in five, though small ones can be far off."}, "notes": ["The gradients are for atoms at rest. Vzz is the tensor's principal value of largest size. A coupling is the size of eQVzz/h, for the isotope's tabulated quadrupole moment Q (Stone, IAEA, INDC(NDS)-0833, 2021). A site's number counts its element's sites in the structure's order.", "Our tests had no ²H.", "The remaining notes are on the crystal's structure and ground state.", "The gap in r²SCAN is typically 20 to 30% too narrow, by our tests."], "values": {"sites": {"K1": {"Vzz_1e21_V_per_m2": 0.194, "asymmetry": 0.0, "isotope": "39K", "quadrupole_coupling_size_MHz": 0.283, "highest_NQR_line_MHz": 0.142}, "K2": {"Vzz_1e21_V_per_m2": 0.54, "asymmetry": 0.0, "isotope": "39K", "quadrupole_coupling_size_MHz": 0.784, "highest_NQR_line_MHz": 0.392}, "Li": {"Vzz_1e21_V_per_m2": 0.021, "asymmetry": 0.0, "isotope": "7Li", "quadrupole_coupling_size_MHz": 0.02, "highest_NQR_line_MHz": 0.01}, "Al1": {"Vzz_1e21_V_per_m2": -0.028, "asymmetry": 0.0, "Vzz_axis": "along c", "isotope": "27Al", "quadrupole_coupling_size_MHz": 0.1, "highest_NQR_line_MHz": 0.03}, "Al2": {"Vzz_1e21_V_per_m2": -0.7, "asymmetry": 0.0, "Vzz_axis": "along c", "isotope": "27Al", "quadrupole_coupling_size_MHz": 2.5, "highest_NQR_line_MHz": 0.749}, "H1": {"Vzz_1e21_V_per_m2": 0.51, "asymmetry": 0.25, "isotope": "2H", "quadrupole_coupling_size_MHz": 0.035, "highest_NQR_line_MHz": 0.029}, "H2": {"Vzz_1e21_V_per_m2": 0.64, "asymmetry": 0.03, "isotope": "2H", "quadrupole_coupling_size_MHz": 0.044, "highest_NQR_line_MHz": 0.033}}}, "structure": {"cell": {"a": 5.564, "c": 27.142}, "sites": [["K", "6c", 0, 0, 0.127], ["K", "6c", 0, 0, 0.2863], ["Li", "6c", 0, 0, 0.4075], ["Al", "3a", 0, 0, 0], ["Al", "3b", 0, 0, 0.5], ["H", "18h", 0.1445, 0.8555, 0.4608], ["H", "18h", 0.1512, 0.8488, 0.0372]], "relaxed_in": "r²SCAN", "starting_structure": "a calculated one from the Materials Project"}, "ground_state": {"method": "r²SCAN", "program": "dft", "energy_above_hull_meV_per_atom": 0, "magnetic_order": "none"}, "notes_on_the_results": {"notes": ["By Löwdin's projections, Al1's p orbital along the axis of Vzz holds 0.73 electrons, and the two across it 0.72 each on average; Al2's p orbital along the axis of Vzz holds 0.79 electrons, and the two across it 0.76 each on average. These counts move charge from anions to cations, so they compare only between sites with like neighbours, and to about 0.03 electron. In our tests an imbalance of under 0.2 electron followed the gradient poorly."]}, "run_times": {"this_property": ["r²SCAN single point with electric field gradients (20 atoms, 196 k-points): 7 s on 4 vCPUs (AMD EPYC).", "r²SCAN single point (20 atoms, 196 k-points): 9 s on 4 vCPUs (AMD EPYC).", "Together these used 64 vCPU-seconds."]}}